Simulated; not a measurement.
{"formula": "EuPd2Si2", "space_group": "I4/mmm", "property": "the optical frequencies, with the atoms that move in each", "method": {"name": "lattice dynamics at Γ, starting from the crystal as relaxed in BLYP", "program": "our DFT code", "run_in": "BLYP", "as_run": ["Our DFT code calculated the vibrations at Γ by perturbation theory in BLYP, for the relaxed crystal, in its magnetic order."], "in_general": "The harmonic frequencies at the zone centre of the primitive cell are calculated in the ground state's own method and magnetic order, for a metal or an insulator. They leave out the longitudinal shift, anharmonicity and the rest of the zone, so they can't show that a crystal is stable. Against 15 or more crystals' measurements, r²SCAN's and HSE06's highest frequency was typically 2 or 3% off, more if soft. Our DFT code gives the force constants, or VASP the forces on displaced atoms, from which our own scripts take them. The scripts impose the crystal's symmetry and the acoustic sum rule, and find the modes."}, "notes": ["Our DFT code calculated the vibrations at Γ by perturbation theory in BLYP, for the relaxed crystal, in its magnetic order."], "values": {"lowest_optical_vibration_at_Γ_in_cm⁻¹": 85, "highest_vibration_at_Γ_without_the_longitudinal_shift_in_cm⁻¹": 297}, "structure": {"cell": {"a": 4.37, "c": 10.019}, "sites": [["Eu", "2a", 0, 0, 0], ["Pd", "4d", 0, 0.5, 0.25], ["Si", "4e", 0, 0, 0.3774]], "relaxed_in": "BLYP", "starting_structure": "a calculated one from the Materials Project"}, "notes_on_the_results": {"notes": ["Optical vibrations at Γ in cm⁻¹, each with the element that has the largest share of its kinetic energy: 85 (×2, 92% Pd), 91 (×2, 62% Eu), 92 (100% Pd), 116 (64% Eu), 224 (82% Si), 232 (×2, 85% Si), 251 (×2, 92% Si), 297 (100% Si).", "Each element's frequency in cm⁻¹, if one of its atoms moved in every primitive cell, all in step, with the other atoms held, as a root mean square over sites and directions: Eu 84, Pd 104 and Si 238. The root mean square of all the frequencies at Γ, with the three acoustic ones as zero, is 168 cm⁻¹."]}, "run_times": {"this_calculation": ["Our DFT code, BLYP DFPT Γ-point phonons with their ground state (10 atoms, 486 k-points, spin-polarised): 5.0 min on 16 vCPUs (AMD EPYC)."]}}